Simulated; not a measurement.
{"formula": "Ho2O3", "space_group": "C2/m", "property": "Bader charges", "method": {"name": "r²SCAN, with Bader's analysis of the density", "program": "our DFT code", "known_error": "In our tests on ten compounds of lanthanides with 4f in the core, our DFT code's charge on the lanthanide was 0.03 to 0.08 e higher than VASP's, and no other element's differed by more."}, "notes": ["Sites are numbered by element in the order of the structure's list, and are given only where an element's atoms differ by 0.05 e or more.", "A Bader charge is not an oxidation state: in a salt it's usually smaller, and in an alloy it also counts how the atoms share the space.", "Our own script averages the atoms' charges, and gives any maximum of the density on a bond between two like atoms of a non-metal or metalloid to those atoms.", "The remaining notes are on the crystal's structure and ground state.", "A real form can lie above another if it is made at high pressure or temperature. DFT can also misrank two forms, as r²SCAN puts rutile above anatase, and hcp Co above bcc.", "Ho is calculated as trivalent, with its 4f electrons held in the core, so their moment and levels are left out. Its PAW file is pslibrary's, regenerated with an added f projector that was set by agreement with VASP.", "The gap in r²SCAN is usually too narrow, but the 4f levels that are left out, above all Pr's and Tb's, can really lie inside a wide gap, and make the real one narrower still."], "caution": "The crystal's structure or ground state is in some doubt; see the notes after the results.", "values": {"mean_charges_e": {"Ho": 2.15, "O": -1.44}, "charges_of_unlike_sites_e": {"O1": -1.48, "O2": -1.43, "O3": -1.43, "O4": -1.42, "O5": -1.45}, "mean_basin_volumes_Å3": {"Ho": 13.0, "O": 13.7}}, "structure": {"cell": {"a": 13.844, "b": 3.458, "c": 8.539, "beta": 100.11}, "sites": [["Ho", "4i", 0.1351, 0, 0.4868], ["Ho", "4i", 0.1908, 0, 0.1373], ["Ho", "4i", 0.4671, 0, 0.1866], ["O", "2a", 0, 0, 0], ["O", "4i", 0.029, 0, 0.6565], ["O", "4i", 0.2935, 0, 0.3767], ["O", "4i", 0.3253, 0, 0.0303], ["O", "4i", 0.3722, 0, 0.7178]], "relaxed_in": "r²SCAN", "starting_structure": "a calculated one from the Materials Project"}, "ground_state": {"method": "r²SCAN", "program": "our DFT code", "energy_above_hull_meV_per_atom": 31, "magnetic_order_without_4f_moments": "none"}, "notes_on_the_results": {"notes": ["The remaining notes are on the crystal's structure and ground state.", "The crystal lies 31 meV per atom above another structure of this formula, a measured one (COD 2101512) in space group Ia-3."]}, "run_times": {"this_property": ["Our DFT code, r²SCAN single point with Bader charges (15 atoms, 225 k-points): 10 s on 16 vCPUs (AMD EPYC)."]}}